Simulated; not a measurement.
{"formula": "Sr3La2UN6", "space_group": "C2/m", "property": "effective masses", "method": {"name": "r²SCAN without spin–orbit coupling or phonons, as the bare bands' conductivity masses, averaged over each edge's carriers at 300 K", "program": "The DFT code and BoltzTraP2 26.3.1", "known_error": "We have no test on f bands, whose masses depend strongly on the functional."}, "notes": ["A carrier's mass is the harmonic mean over directions.", "The distance to the next band is the least at one k-point, among the states within 0.1 eV of the edge.", "In reality an actinide's 5f bands are much changed by spin–orbit coupling and by correlation, which are left out, so the figures for any edge that is made of them are only a rough guide.", "Coordinates of k are in the reciprocal axes of the conventional cell.", "The remaining notes are on the crystal's structure and ground state.", "In our tests against measurement, r²SCAN bound U₂N₃ too strongly, by 0.12 to 0.15 eV per atom, though it had UN's formation energy right.", "The gap in r²SCAN is typically 20 to 30% too narrow, by our tests.", "With spin–orbit coupling a gap in r²SCAN is usually too narrow, so it needn't be nearer the real one than the gap without."], "caution": "Some of these results are doubtful; see the notes after them.", "structure": {"cell": {"a": 6.389, "b": 11.073, "c": 6.379, "beta": 109.59}, "sites": [["Sr", "2a", 0, 0, 0], ["Sr", "4g", 0, 0.3379, 0], ["La", "4h", 0, 0.167, 0.5], ["U", "2d", 0, 0.5, 0.5], ["N", "4i", 0.2754, 0, 0.7066], ["N", "8j", 0.216, 0.3537, 0.7096]], "relaxed_in": "r²SCAN", "starting_structure": "a calculated one from the Alexandria database"}, "values": {"electron_mass_mₑ": 2.3, "electron_masses_by_direction_mₑ": {"at 13° from [101]": 1.9, "along b": 2.3, "at 13° from [10−1]": 2.7}, "electron_density_of_states_mass_mₑ": 5.1, "effective_density_of_conduction_states_at_300_K_per_cm3": 2.9e+20, "conduction_bottom_at": "near k = (0.07, 1, −0.07)", "distance_to_the_next_conduction_band_eV": 0.02, "hole_mass_mₑ": 1.8, "hole_masses_by_direction_mₑ": {"along b": 1.5, "at 2° from a": 1.6, "at 2° from the normal to the ab plane": 2.3}, "hole_density_of_states_mass_mₑ": 5.6, "effective_density_of_valence_states_at_300_K_per_cm3": 3.3e+20, "valence_top_at": "zone-boundary point k = (0.5, 0.5, −0.5)", "distance_to_the_next_valence_band_eV": 0.07}, "ground_state": {"method": "r²SCAN", "program": "dft", "energy_above_hull_meV_per_atom": 0, "magnetic_order": "none"}, "notes_on_the_results": {"notes": ["HSE06 puts the conduction bottom at zone-boundary point k = (0, 1, 0), so the electrons' masses may differ from these.", "HSE06 puts the valence top near k = (0.1, 0, 0.4), so the holes' masses may differ from these."]}, "run_times": {"this_property": ["r²SCAN single point with band energies, 5 runs (12 atoms, 36 k-points): from 7 s (bands at 88 k-points) to 23 s (bands at 259 k-points) on 16 vCPUs (Intel Xeon), summing to 75 s.", "r²SCAN single point with band energies (12 atoms, 36 k-points, bands at 1 k-point): 10 s on 4 vCPUs (Intel Xeon).", "BoltzTraP2, band interpolation and Boltzmann transport (12 atoms, 6 bands, 601 irreducible k-points): 7 s on 4 vCPUs (AMD EPYC).", "Together these used 21 vCPU-minutes."]}}